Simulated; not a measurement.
{"material": "amorphous SiO₂/largely crystalline HfO₂ with an oxide layer of 75% Ho and 25% U", "family": "dipole layers between amorphous silica and largely crystalline hafnia", "design": {"dopant": "U", "codopant": "Ho", "share": 75}, "added_cations_1e14_per_cm2": {"Ho": 5.44, "U": 1.81}, "method": "Learned potentials made this structure. NEP89 quenched the two films, and PET-MAD relaxed them, and then, with every mass set to 25 u, melted the middle of the stack at 5000 K, held it at 3200 K for 4.5 ps, cooled it to 1400 K in 9 ps and then to 100 K, and relaxed it. r²SCAN in our DFT code at 500 eV (PAW, Γ point, dipole correction) then relaxed it for up to 12 steps, towards 0.12 eV/Å. Atoms tagged 0 stayed where the potentials put them, and those tagged 2 moved as one body. The undoped stacks' and crystalline oxides' values were calculated beforehand in our DFT code, with the same PAW files. A threshold shift is the vacuum step of a blank, which is the same stack with a layer of HfO₂, less this stack's. The learned potential is poor for open 4f shells, so it melted Y in place of Ho, and only the DFT relaxation tells the two apart. There Ho is trivalent, with its 4f electrons held in the core, so their levels are left out of the gap.", "check_against_measurements": "This method missed its check: for six elements, differences between mean shifts were 0.32 V off, where 0.25 was allowed and predicting no change gives 0.44. That supports a large change's direction, and not its size. The other quantities are unchecked. No measured shift was compared for Ho. No measured shift was compared for U.", "limits": "There is no silicon channel, gate metal or fixed charge, and the layer was put at the interface by hand. The potentials have no explicit long-range electrostatics. PET-MAD's energies favour large dipoles more than r²SCAN's do, so it probably exaggerates differences between layers. The slab's free faces can set its gap. The melt's height is fixed by an assumed volume for each oxide, which the added thickness mostly repeats.", "note": "This is one small glass. Its step scatters from glass to glass by 0.6 to 1.2 V, depending on the layer, so only the mean of many is a prediction. A state's shares are as our DFT code divides it among the atoms, and another division would give other shares.", "caution": "Some of these results are doubtful; see the notes after them.", "zero_of_the_shifts": "The blank only adds HfO₂ to HfO₂, which should shift nothing, yet its vacuum step lies 0.26 ± 0.05 V from that of the stack with no layer, for an unknown cause. So the zero of these shifts is unsure by about that much, and those from the blank were mostly more negative than the measured ones. This layer's mean shift is negative from the blank and positive from the stack with no layer, so the calculation doesn't show which way it moves a threshold.", "threshold_shift_of_all_cells_V": {"mean": -0.225, "standard_error": 0.073, "cells": 126, "mean_from_the_stack_with_no_layer": 0.042}, "r2SCAN": {"vacuum_step_hafnia_less_silica_eV": -1.74, "slab_gap_eV": 1.952, "highest_filled_state_shares": {"O": 0.94, "Si": 0.0, "Hf": 0.05, "Ho": 0.0, "U": 0.0}, "lowest_empty_state_shares": {"O": 0.12, "Si": 0.0, "Hf": 0.01, "Ho": 0.0, "U": 0.87}, "threshold_shift_V": 0.323, "largest_force_left_eV_per_angstrom": 0.709, "dopants": {"Ho": {"effective_coordination_number": 5.0, "oxygen_bond_angstrom": 2.242, "share_of_its_oxygens_on_Si": 0.6, "share_of_its_oxygens_on_Hf": 0.44}, "U": {"effective_coordination_number": 5.03, "oxygen_bond_angstrom": 2.043, "share_of_its_oxygens_on_Si": 0.36, "share_of_its_oxygens_on_Hf": 0.55}}, "Si_O_Si_bridges": 40, "oxygens_on_one_Si": 17, "O_O_bonds": 0}, "structure_from_the_learned_potentials": {"cell_angstrom": [10.5, 10.5, 30.0], "elements": "O O O O O O Si O O O O O Si Si O O Si O O Si O O Si Si O O O Si O Si Si O O O O O Si O O O Si O O Si Si Si O Si Si Si Si Si O O Si Si O O O O O Si O O Si O O O O O O O Hf O Hf Hf O Hf Hf Hf O Hf O O O O O O O Hf Hf O Hf Hf O O O O Hf O O O Hf O O O O Hf O O O O O Hf O O O Hf Hf Hf O Hf O O O Hf Hf O O O O O O O O O O Hf Hf O O O Hf O Ho O U O O Ho Ho O O O O O Ho O O O Ho O U O O O Ho", "tags": "11011101000011110100001111110101011001101010001011111001111110011000000121112121222212212121211121221121211211122111211112222122112212222121112211111111111111111111111", "positions_angstrom": [[9.645, 3.393, 11.295], [6.602, 8.556, 15.347], [5.738, 10.232, 6.512], [1.651, 4.315, 11.322], [6.029, 3.865, 13.974], [4.471, 1.13, 10.863], [6.43, 6.566, 7.741], [10.22, 6.053, 11.555], [1.25, 0.537, 7.626], [0.655, 1.933, 5.505], [3.642, 8.702, 6.951], [6.142, 5.999, 9.262], [2.928, 3.448, 16.824], [4.964, 6.576, 10.265], [10.075, 1.288, 9.27], [4.53, 3.473, 16.673], [0.728, 7.141, 8.142], [2.238, 1.815, 9.665], [9.621, 7.134, 5.595], [8.644, 1.46, 8.48], [10.139, 5.967, 7.899], [3.02, 0.403, 5.833], [6.485, 2.378, 13.539], [9.479, 9.958, 12.32], [8.774, 9.708, 20.701], [7.871, 2.326, 9.626], [1.453, 8.054, 12.16], [3.162, 4.653, 11.881], [0.461, 9.756, 5.4], [7.045, 5.134, 14.085], [0.999, 1.764, 8.662], [4.1, 5.286, 10.737], [2.16, 6.698, 7.489], [0.87, 7.451, 9.706], [8.076, 4.774, 15.313], [4.944, 6.432, 7.026], [1.363, 0.512, 6.009], [7.275, 2.575, 12.169], [9.501, 8.59, 11.38], [7.773, 0.113, 8.254], [3.332, 0.597, 9.842], [8.379, 9.39, 6.083], [3.836, 3.245, 12.284], [7.14, 9.61, 7.14], [4.124, 10.233, 6.89], [3.674, 7.267, 7.661], [6.059, 6.275, 14.698], [10.28, 2.947, 6.49], [0.256, 7.53, 11.186], [3.575, 7.703, 17.319], [2.057, 9.809, 12.316], [8.486, 2.266, 11.14], [8.908, 0.754, 11.545], [0.056, 8.493, 7.546], [9.87, 8.713, 6.094], [3.992, 1.675, 12.315], [0.511, 10.286, 12.726], [2.684, 0.932, 12.885], [7.281, 1.885, 14.845], [4.894, 6.729, 17.361], [8.426, 9.604, 13.525], [9.252, 5.818, 6.543], [8.962, 2.128, 7.028], [5.519, 7.486, 11.464], [0.147, 4.526, 11.875], [9.746, 4.379, 5.899], [3.961, 7.389, 9.257], [6.796, 8.162, 7.804], [7.65, 5.815, 6.948], [4.055, 0.388, 8.384], [0.745, 3.134, 7.806], [2.537, 9.946, 10.712], [5.268, 6.737, 23.07], [1.922, 4.214, 20.737], [6.798, 6.928, 16.499], [0.432, 1.252, 16.888], [5.267, 2.853, 24.543], [7.098, 8.47, 20.524], [3.517, 4.149, 24.173], [3.372, 2.838, 20.365], [1.768, 2.853, 24.546], [7.019, 9.4, 24.171], [0.018, 0.37, 22.785], [7.017, 2.899, 22.589], [0.453, 6.768, 15.151], [5.27, 8.105, 24.541], [5.267, 0.045, 24.595], [10.224, 2.735, 15.803], [3.516, 2.898, 22.588], [8.845, 0.531, 19.104], [3.518, 9.399, 24.171], [8.752, 1.977, 20.799], [7.015, 4.149, 24.173], [0.204, 2.96, 20.512], [6.985, 7.291, 18.892], [10.439, 1.898, 18.769], [3.518, 0.371, 22.781], [1.904, 9.395, 20.502], [8.766, 6.735, 23.071], [0.021, 8.149, 22.585], [1.757, 1.697, 20.973], [10.149, 4.72, 19.808], [0.018, 9.397, 24.172], [5.194, 9.523, 20.514], [3.519, 5.622, 22.784], [3.845, 8.886, 18.436], [5.271, 1.705, 20.92], [1.767, 6.735, 23.069], [0.127, 4.374, 13.509], [7.42, 4.856, 20.095], [1.159, 10.066, 16.054], [8.768, 8.104, 24.542], [8.767, 0.046, 24.6], [8.745, 5.991, 18.938], [1.644, 6.944, 20.954], [3.635, 1.337, 18.898], [0.018, 2.897, 22.591], [6.854, 3.017, 20.464], [0.104, 8.555, 20.466], [1.586, 5.653, 19.28], [3.546, 6.355, 19.504], [5.269, 1.486, 23.07], [3.519, 8.148, 22.586], [1.767, 5.295, 24.596], [5.267, 5.295, 24.598], [5.518, 5.808, 19.255], [1.767, 1.485, 23.073], [8.769, 2.854, 24.546], [2.118, 7.003, 17.54], [6.937, 5.118, 17.673], [8.764, 5.295, 24.599], [7.016, 5.621, 22.783], [10.161, 5.119, 17.374], [7.021, 8.15, 22.585], [1.767, 8.103, 24.54], [7.02, 0.373, 22.783], [1.768, 0.044, 24.598], [3.448, 8.201, 20.48], [0.016, 4.149, 24.175], [3.49, 8.378, 15.853], [5.464, 6.995, 20.959], [8.732, 7.108, 20.838], [8.77, 1.486, 23.074], [0.015, 5.621, 22.785], [2.397, 7.221, 14.149], [2.383, 1.912, 16.451], [5.227, 0.274, 18.768], [0.043, 7.128, 18.993], [8.688, 7.291, 17.019], [3.23, 0.032, 15.283], [0.212, 8.173, 17.003], [3.101, 5.592, 13.155], [5.377, 0.466, 16.724], [7.054, 9.888, 18.773], [7.733, 5.853, 12.852], [2.506, 3.829, 18.387], [6.601, 3.223, 16.641], [7.01, 2.034, 18.664], [10.326, 9.694, 18.698], [5.031, 3.983, 19.922], [7.572, 10.381, 15.529], [2.063, 4.452, 15.865], [10.447, 4.75, 15.491], [8.978, 0.515, 16.988], [5.203, 1.361, 13.404], [3.047, 9.209, 13.502], [6.854, 7.797, 13.074]]}, "structure_after_r2SCAN": {"cell_angstrom": [10.5, 10.5, 30.0], "elements": "O O O O O O Si O O O O O Si Si O O Si O O Si O O Si Si O O O Si O Si Si O O O O O Si O O O Si O O Si Si Si O Si Si Si Si Si O O Si Si O O O O O Si O O Si O O O O O O O Hf O Hf Hf O Hf Hf Hf O Hf O O O O O O O Hf Hf O Hf Hf O O O O Hf O O O Hf O O O O Hf O O O O O Hf O O O Hf Hf Hf O Hf O O O Hf Hf O O O O O O O O O O Hf Hf O O O Hf O Ho O U O O Ho Ho O O O O O Ho O O O Ho O U O O O Ho", "tags": "11011101000011110100001111110101011001101010001011111001111110011000000121112121222212212121211121221121211211122111211112222122112212222121112211111111111111111111111", "positions_angstrom": [[9.639, 3.397, 11.312], [6.425, 8.786, 15.157], [5.738, 10.232, 6.512], [1.673, 4.354, 11.311], [6.176, 3.788, 14.176], [4.47, 1.205, 10.863], [6.43, 6.566, 7.741], [10.227, 6.067, 11.57], [1.25, 0.537, 7.626], [0.655, 1.933, 5.505], [3.642, 8.702, 6.951], [6.142, 5.999, 9.262], [3.01, 3.445, 16.857], [4.957, 6.561, 10.251], [10.076, 1.286, 9.269], [4.626, 3.468, 16.764], [0.728, 7.141, 8.142], [2.244, 1.84, 9.655], [9.621, 7.134, 5.595], [8.644, 1.46, 8.48], [10.139, 5.967, 7.899], [3.02, 0.403, 5.833], [6.514, 2.276, 13.626], [9.511, 9.923, 12.144], [8.775, 9.819, 20.59], [7.874, 2.343, 9.628], [1.437, 8.079, 12.145], [3.179, 4.697, 11.873], [0.461, 9.756, 5.4], [7.243, 5.055, 14.103], [0.999, 1.764, 8.662], [4.113, 5.257, 10.693], [2.16, 6.698, 7.489], [0.962, 7.377, 9.694], [8.356, 4.556, 15.177], [4.944, 6.432, 7.026], [1.363, 0.512, 6.009], [7.286, 2.547, 12.243], [9.589, 8.627, 11.14], [7.773, 0.113, 8.254], [3.35, 0.639, 9.834], [8.379, 9.39, 6.083], [3.847, 3.313, 12.354], [7.14, 9.61, 7.14], [4.124, 10.233, 6.89], [3.674, 7.267, 7.661], [6.389, 6.277, 14.785], [10.28, 2.947, 6.49], [0.296, 7.519, 11.136], [3.513, 7.779, 17.301], [2.068, 9.891, 12.266], [8.468, 2.278, 11.151], [8.859, 0.744, 11.512], [0.056, 8.493, 7.546], [9.87, 8.713, 6.094], [3.982, 1.743, 12.316], [0.503, 10.323, 12.618], [2.649, 1.0, 12.821], [7.266, 1.615, 14.889], [4.867, 6.858, 17.34], [8.516, 9.415, 13.344], [9.252, 5.818, 6.543], [8.962, 2.128, 7.028], [5.498, 7.458, 11.47], [0.166, 4.528, 11.87], [9.746, 4.379, 5.899], [3.961, 7.389, 9.257], [6.796, 8.162, 7.804], [7.65, 5.815, 6.948], [4.055, 0.388, 8.384], [0.745, 3.134, 7.806], [2.565, 9.969, 10.679], [5.23, 6.869, 23.03], [1.872, 4.341, 20.709], [6.764, 7.283, 16.485], [0.484, 1.213, 17.021], [5.229, 2.985, 24.503], [7.091, 8.575, 20.462], [3.48, 4.281, 24.133], [3.326, 2.982, 20.33], [1.73, 2.985, 24.506], [6.981, 9.532, 24.131], [-0.02, 0.502, 22.745], [6.98, 3.031, 22.549], [0.504, 6.777, 15.088], [5.232, 8.237, 24.501], [5.23, 0.177, 24.555], [10.394, 2.855, 15.974], [3.478, 3.03, 22.548], [8.77, 0.682, 19.025], [3.48, 9.531, 24.131], [8.694, 2.093, 20.782], [6.978, 4.281, 24.133], [0.166, 3.071, 20.498], [7.033, 7.412, 18.773], [10.389, 2.034, 18.792], [3.48, 0.503, 22.741], [1.884, 9.508, 20.467], [8.728, 6.867, 23.031], [-0.017, 8.282, 22.544], [1.713, 1.832, 20.952], [10.127, 4.842, 19.772], [-0.02, 9.529, 24.132], [5.138, 9.62, 20.511], [3.481, 5.754, 22.744], [3.767, 8.947, 18.433], [5.227, 1.817, 20.868], [1.73, 6.867, 23.029], [0.228, 4.347, 13.491], [7.365, 4.951, 19.997], [1.115, 10.099, 15.979], [8.73, 8.236, 24.502], [8.73, 0.178, 24.56], [8.721, 6.028, 18.921], [1.579, 7.068, 20.888], [3.496, 1.406, 18.961], [-0.019, 3.029, 22.551], [6.808, 3.112, 20.422], [0.083, 8.717, 20.403], [1.533, 5.769, 19.253], [3.525, 6.415, 19.516], [5.231, 1.618, 23.03], [3.481, 8.28, 22.546], [1.73, 5.427, 24.556], [5.23, 5.427, 24.558], [5.497, 5.92, 19.199], [1.73, 1.617, 23.033], [8.731, 2.986, 24.506], [2.09, 7.033, 17.555], [7.102, 5.335, 17.46], [8.726, 5.427, 24.559], [6.978, 5.753, 22.743], [10.08, 5.463, 17.302], [6.984, 8.282, 22.545], [1.73, 8.236, 24.5], [6.982, 0.505, 22.743], [1.731, 0.176, 24.558], [3.402, 8.278, 20.448], [-0.021, 4.281, 24.135], [3.38, 8.418, 15.829], [5.482, 7.107, 20.874], [8.67, 7.21, 20.823], [8.732, 1.618, 23.034], [-0.022, 5.753, 22.745], [2.378, 7.307, 14.047], [2.417, 1.925, 16.497], [5.106, 0.373, 18.813], [-0.068, 7.317, 18.935], [8.606, 8.065, 16.589], [3.201, 0.081, 15.254], [0.237, 8.217, 16.916], [3.166, 5.687, 13.113], [4.965, 0.439, 16.86], [6.965, 10.009, 18.771], [7.719, 5.751, 12.77], [2.526, 3.887, 18.392], [6.737, 3.307, 16.593], [7.014, 2.156, 18.621], [10.402, 9.93, 18.58], [5.008, 4.109, 19.899], [7.976, 10.141, 15.386], [2.184, 4.48, 15.882], [10.584, 4.767, 15.484], [8.971, 0.744, 16.943], [5.147, 1.399, 13.434], [3.049, 9.281, 13.449], [6.88, 7.72, 13.016]]}, "notes_on_the_results": {"known_limit": "Where our DFT code holds a lanthanide's 4f shell in the core, it uses pslibrary's PAW files with an added f projector. That projector was set by agreement with VASP, so a repeat in VASP isn't wholly independent. "}, "run_times": ["melt and quench of 2 cells with the learned potential PET-MAD, 64 runs (167 atoms): 2,405 to 5,706 s each on 4 vCPUs (AMD EPYC, Intel Xeon).", "r²SCAN relaxation in our DFT code, 128 runs (167 atoms): 357 to 2,439 s each on 16 vCPUs (AMD EPYC, Intel Xeon).", "HSE06 single point in our DFT code, 4 runs (167 atoms): 671 to 1,507 s each on 16 vCPUs (AMD EPYC, Intel Xeon)."]}